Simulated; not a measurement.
{"conductor": "RuSi (CsCl type)", "space_group": "Pm-3m (221)", "shape": "a free-standing (111) film with both faces ending in Si", "atoms_in_the_bare_cut's_repeat": "Ru6Si7", "nominal_thickness_nm_at_r²SCAN's_lattice": 1.09, "series": ["The (111) films of RuSi (CsCl type) with both faces ending in Si", "Conductors' bare films of about 1.15 nm in thickness"], "about": "The ballistic conductance counts the channels that are open along the current, with the atoms at rest. It's the most that this perfect periodic structure could pass, with ideal contacts, and isn't a resistivity: a real line conducts far less once it's longer than a mean free path, and roughness can scatter its surface's states most.", "method": "Plane-wave PAW DFT in VASP, in r²SCAN, PBEsol, RPBE and PBEsol+SOC, at 450 eV, with the datasets Si and Ru_pv, about 15 Å of vacuum and no dipole correction. The structure is r²SCAN's, and in PBEsol and RPBE it's scaled evenly to that method's own bulk volume, without being relaxed again. PBEsol+SOC adds spin–orbit coupling to PBEsol's converged potential, without further self-consistency. The self-consistent run, which gives the work function, has a Gaussian smearing of 0.06 eV, and k-points that span 60 Å or more. In its fixed potential we took the bands and their slopes at 556 k-points in r²SCAN, on a mesh that is 4 times as fine near the Fermi level. Our own script then continued each level linearly across its cell of that mesh, found the chemical potential at 300 K, and averaged the number of open channels over the electrons' energies. The bulk's values are calculated likewise, along the same direction. The nominal thickness is that of a layer that holds the conductor's atoms at the bulk's mean volume for an atom. The excess energy is at 0 K, over as much of the bulk crystal as its atoms make, with the rest as diamond Si. That is a lower bound, as the conductor may form a richer compound before it can stand beside that element. 1 fΩ m² is 10⁻¹⁵ Ω m², and one quantum is 77.5 µS.", "structure_found_by": "It's a flat cut through the crystal. It keeps r²SCAN's bulk lattice along its plane, in the shortest repeat. PBEsol relaxed all its atoms, both as cut and from a shaken start with no symmetry. The shaken one ended no lower, to within 6 meV, so r²SCAN then relaxed the other. Longer repeats and other packings weren't searched, so it needn't be the lowest form, and a real film might reconstruct or break up. r²SCAN's relaxation has 0.1 eV of smearing, and k-points that span 40 Å or more. With those it also tried a start with parallel moments and one with mixed signs. No moment of 0.1 μB stayed that lowers the cell by 3 meV, so the final runs start with no spin.", "tests": "Our sums gave free electrons' exact conductance within 1% in one, two and three dimensions, but they can miscount at a node or a small gap, usually upwards, unless the mesh there is very fine. Several metals' bulk conductances are within about 1% of those that a second code, our DFT code, gave by another method, and CoSi's and CuAl2's within 3%. A finer mesh moved most tested bulks' by at most about 1%. In seven films, of Cu, Ru, Mo, NiAl, MoP, CoSi and NbAs, a cutoff of 600 eV, 5 Å more vacuum, denser k-points or a finer mesh for the bands moved r²SCAN's conductance by at most 1.1%, its excess energy by 0.4% and its work function by 0.03 eV (0.7%). ", "lab_check": "The conductance hasn't been checked against measurements. The work functions missed our check, on 24 clean faces of ten elements, in films of 1.5 nm or more, against Derry, Kern and Worth's recommended values (as arXiv:1902.07811 quotes them). On average r²SCAN's were 0.28 eV (5.9%) off, PBEsol's 0.20 eV (4.2%) and RPBE's 0.41 eV (8.7%), mostly too low, where our mark was 5%. Their changes between faces were 38 to 43% off, against a mark of 35%, though about 89% had the right sign.", "results": {"r²SCAN": {"ballistic_conductance_along": {"[10-1]": {"in_quanta_of_2e2_over_h_per_nm_of_width": 7.93, "per_area_of_the_cross_section_per_fOhm_m2": 0.562, "the_bulk's_per_fOhm_m2": 0.431, "over_the_bulk's": 1.3, "quanta_with_the_chemical_potential_shifted_by_eV": {"-0.2": 8.72, "-0.1": 8.29, "+0.1": 7.18, "+0.2": 6.04}, "conductivity_over_the_bulk's_if_all_states_had_one_lifetime": 1.02}, "[1-21]": {"in_quanta_of_2e2_over_h_per_nm_of_width": 8.05, "per_area_of_the_cross_section_per_fOhm_m2": 0.57, "the_bulk's_per_fOhm_m2": 0.434, "over_the_bulk's": 1.31, "quanta_with_the_chemical_potential_shifted_by_eV": {"-0.2": 8.78, "-0.1": 8.4, "+0.1": 7.24, "+0.2": 6.08}, "conductivity_over_the_bulk's_if_all_states_had_one_lifetime": 1.02}}, "density_of_states_at_the_chemical_potential_per_eV_and_atom_of_the_conductor": 0.18, "the_bulk's_density_of_states": 0.118, "work_function_eV": 5.19, "excess_energy_eV_per_atom": 0.218, "excess_energy_per_nominal_surface_J_m2": 1.54}, "PBEsol": {"lengths_scaled_by": 0.9982, "ballistic_conductance_along": {"[10-1]": {"in_quanta_of_2e2_over_h_per_nm_of_width": 7.81, "per_area_of_the_cross_section_per_fOhm_m2": 0.554, "the_bulk's_per_fOhm_m2": 0.451, "over_the_bulk's": 1.23, "quanta_with_the_chemical_potential_shifted_by_eV": {"-0.2": 8.91, "-0.1": 8.38, "+0.1": 6.84, "+0.2": 6.29}, "conductivity_over_the_bulk's_if_all_states_had_one_lifetime": 0.925}, "[1-21]": {"in_quanta_of_2e2_over_h_per_nm_of_width": 7.93, "per_area_of_the_cross_section_per_fOhm_m2": 0.563, "the_bulk's_per_fOhm_m2": 0.454, "over_the_bulk's": 1.24, "quanta_with_the_chemical_potential_shifted_by_eV": {"-0.2": 8.97, "-0.1": 8.49, "+0.1": 6.88, "+0.2": 6.37}, "conductivity_over_the_bulk's_if_all_states_had_one_lifetime": 0.925}}, "density_of_states_at_the_chemical_potential_per_eV_and_atom_of_the_conductor": 0.194, "the_bulk's_density_of_states": 0.129, "work_function_eV": 5.13, "excess_energy_eV_per_atom": 0.229, "excess_energy_per_nominal_surface_J_m2": 1.63}, "RPBE": {"lengths_scaled_by": 1.011, "ballistic_conductance_along": {"[10-1]": {"in_quanta_of_2e2_over_h_per_nm_of_width": 7.6, "per_area_of_the_cross_section_per_fOhm_m2": 0.533, "the_bulk's_per_fOhm_m2": 0.441, "over_the_bulk's": 1.21, "quanta_with_the_chemical_potential_shifted_by_eV": {"-0.2": 9.3, "-0.1": 8.38, "+0.1": 6.33, "+0.2": 6.05}, "conductivity_over_the_bulk's_if_all_states_had_one_lifetime": 0.878}, "[1-21]": {"in_quanta_of_2e2_over_h_per_nm_of_width": 7.69, "per_area_of_the_cross_section_per_fOhm_m2": 0.539, "the_bulk's_per_fOhm_m2": 0.444, "over_the_bulk's": 1.21, "quanta_with_the_chemical_potential_shifted_by_eV": {"-0.2": 9.36, "-0.1": 8.5, "+0.1": 6.38, "+0.2": 6.17}, "conductivity_over_the_bulk's_if_all_states_had_one_lifetime": 0.878}}, "density_of_states_at_the_chemical_potential_per_eV_and_atom_of_the_conductor": 0.207, "the_bulk's_density_of_states": 0.135, "work_function_eV": 5.0, "excess_energy_eV_per_atom": 0.188, "excess_energy_per_nominal_surface_J_m2": 1.3}, "PBEsol+SOC": {"lengths_scaled_by": 0.9982, "ballistic_conductance_along": {"[10-1]": {"in_quanta_of_2e2_over_h_per_nm_of_width": 7.39, "per_area_of_the_cross_section_per_fOhm_m2": 0.524, "the_bulk's_per_fOhm_m2": 0.431, "over_the_bulk's": 1.22, "quanta_with_the_chemical_potential_shifted_by_eV": {"-0.2": 8.67, "-0.1": 7.68, "+0.1": 6.64, "+0.2": 6.23}, "conductivity_over_the_bulk's_if_all_states_had_one_lifetime": 0.916}, "[1-21]": {"in_quanta_of_2e2_over_h_per_nm_of_width": 7.52, "per_area_of_the_cross_section_per_fOhm_m2": 0.533, "the_bulk's_per_fOhm_m2": 0.434, "over_the_bulk's": 1.23, "quanta_with_the_chemical_potential_shifted_by_eV": {"-0.2": 8.76, "-0.1": 7.85, "+0.1": 6.7, "+0.2": 6.35}, "conductivity_over_the_bulk's_if_all_states_had_one_lifetime": 0.916}}, "density_of_states_at_the_chemical_potential_per_eV_and_atom_of_the_conductor": 0.192, "the_bulk's_density_of_states": 0.129}}, "agreement_on_the_conductance_per_area": {"[10-1]": {"range_across_methods_as_percent_of_their_mean": 7, "it_is": "above the bulk's in every method"}, "[1-21]": {"range_across_methods_as_percent_of_their_mean": 7, "it_is": "above the bulk's in every method"}}, "inside_the_film": {"about": "In r²SCAN. The shares of the conductance along [10-1] weigh each state by its projections on the atoms' spheres, which favour d orbitals.", "layers": 13, "spacings_of_the_top_layers_in_the_bulk_and_here_A": [[0.842, 0.844], [0.842, 0.62], [0.842, 1.022]], "percent_of_the_conductance_by_layer_from_the_top": [["Si", 3.1], ["Ru", 17.0], ["Si", 2.9], ["Ru", 12.3], ["Si", 2.5], ["Ru", 10.6], ["Si", 3.5], ["Ru", 10.6], ["Si", 2.5], ["Ru", 12.3], ["Si", 2.9], ["Ru", 17.0], ["Si", 3.1]]}, "structure_in_r²SCAN": {"repeat_A": [[4.1235, 0.0, 0.0], [2.0618, 3.5711, 0.0]], "currents'_directions": {"[10-1]": [1.0, 0.0, 0.0], "[1-21]": [0.0, -1.0, 0.0]}, "atoms_A": [["Si", 0.0, 0.0, 7.582], ["Ru", 2.062, 1.19, 8.426], ["Si", 4.124, 2.381, 9.046], ["Ru", 0.0, 0.0, 10.068], ["Si", 2.062, 1.19, 10.854], ["Ru", 4.124, 2.381, 11.715], ["Si", 0.0, 0.0, 12.55], ["Ru", 2.062, 1.19, 13.385], ["Si", 4.124, 2.381, 14.246], ["Ru", 0.0, 0.0, 15.032], ["Si", 2.062, 1.19, 16.054], ["Ru", 4.124, 2.381, 16.674], ["Si", 0.0, 0.0, 17.518]]}, "run_times": ["r²SCAN relaxation of a bulk crystal, in VASP, 4 runs (2 atoms): 12 to 34 s each on 16 vCPUs (AMD EPYC, Intel Xeon).", "r²SCAN bands of a bulk crystal, in VASP (2 atoms): 191 s on 16 vCPUs (AMD EPYC).", "PBEsol relaxation of a bulk crystal, in VASP, 4 runs (2 atoms): 5 to 14 s each on 16 vCPUs (Intel Xeon).", "PBEsol bands of a bulk crystal, in VASP (2 atoms): 105 s on 16 vCPUs (Intel Xeon).", "RPBE relaxation of a bulk crystal, in VASP, 4 runs (2 atoms): 9 to 12 s each on 16 vCPUs (AMD EPYC, Intel Xeon).", "RPBE bands of a bulk crystal, in VASP (2 atoms): 84 s on 16 vCPUs (Intel Xeon).", "PBEsol bands with spin–orbit coupling of a bulk crystal, in VASP (2 atoms): 659 s on 16 vCPUs (AMD EPYC).", "PBEsol relaxation of a film, in VASP, 2 runs (13 atoms): 97 to 773 s each on 16 vCPUs (AMD EPYC).", "r²SCAN relaxation of a film, in VASP (13 atoms): 561 s on 16 vCPUs (AMD EPYC).", "r²SCAN single point of a film, in VASP, 2 runs (13 atoms): 345 to 380 s each on 16 vCPUs (AMD EPYC, Intel Xeon).", "r²SCAN bands of a film, in VASP (13 atoms): 3,991 s on 16 vCPUs (AMD EPYC).", "r²SCAN single point of a bulk crystal, in VASP, 2 runs (2 atoms): 27 to 74 s each on 16 vCPUs (AMD EPYC, Intel Xeon).", "PBEsol bands of a film, in VASP (13 atoms): 1,920 s on 16 vCPUs (AMD EPYC).", "PBEsol single point of a bulk crystal, in VASP, 2 runs (2 atoms): 9 to 29 s each on 16 vCPUs (AMD EPYC, Intel Xeon).", "RPBE bands of a film, in VASP (13 atoms): 1,349 s on 16 vCPUs (AMD EPYC).", "RPBE single point of a bulk crystal, in VASP, 2 runs (2 atoms): 9 to 19 s each on 16 vCPUs (AMD EPYC).", "PBEsol bands with spin–orbit coupling of a film, in VASP (13 atoms): 9,646 s on 16 vCPUs (AMD EPYC)."]}